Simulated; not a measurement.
{"formula": "LaCuF6", "space_group": "R-3", "property": "Bader charges", "method": {"name": "r²SCAN, with Bader's analysis of the density", "program": "our DFT code", "known_error": "In our tests on over 100 crystals, our DFT code's and VASP's mean charges of an element differed by 0.01 e in the median, and by about 0.3 e at most, in perchlorates, where our DFT code's match a calculation with all the electrons."}, "notes": ["A Bader charge is not an oxidation state: in a salt it's usually smaller, and in an alloy it also counts how the atoms share the space.", "Our own script averages the atoms' charges, and gives any maximum of the density on a bond between two like atoms of a non-metal or metalloid to those atoms.", "The remaining notes are on the crystal's structure and ground state.", "r²SCAN can choose the wrong magnetic order, or give one to a crystal that really has none."], "caution": "The crystal's structure or ground state is in some doubt; see the notes after the results.", "structure": {"cell": {"a": 5.213, "c": 14.712}, "sites": [["La", "3a", 0, 0, 0], ["Cu", "3b", 0, 0, 0.5], ["F", "18f", -0.021, 0.2811, 0.5752]], "relaxed_in": "r²SCAN", "starting_structure": "a calculated one from the Alexandria database"}, "values": {"mean_charges_e": {"La": 2.42, "Cu": 1.78, "F": -0.7}, "mean_basin_volumes_Å3": {"La": 19.2, "Cu": 6.9, "F": 14.9}}, "ground_state": {"method": "r²SCAN", "program": "our DFT code", "energy_above_hull_meV_per_atom": 79, "magnetic_order": "antiferromagnetic"}, "notes_on_the_results": {"notes": ["The remaining notes are on the crystal's structure and ground state.", "Without a U, the gap in r²SCAN of a compound with moments on an open d shell can be several times too narrow."]}, "run_times": {"this_property": ["Our DFT code, r²SCAN single point with Bader charges (16 atoms, 196 k-points, spin-polarised): 18 s on 16 vCPUs (AMD EPYC)."]}}